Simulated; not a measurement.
{"formula": "Sc3Ta2WC6", "space_group": "C2/m", "property": "relaxed structure and formation energy", "method": {"name": "r²SCAN", "program": "dft", "known_error": "On alloys and other crystals with few anions or none in our tests, it missed measured formation enthalpies by 0.05 eV per atom and volumes by 1.5% on average. Its competing phases and elements may have used any of our builds. Put on one zero, their energies agreed within 0.13 meV per atom in nine of ten, but about one magnetic run in fifty ended in another state."}, "notes": ["A learned potential took the relaxation's first steps, and DFT finished it. No distortion of lower symmetry was looked for, except any that an order of spins or orbitals brings, so the crystal may be unstable against one.", "The values with spin–orbit coupling rest on a further run, with no atom moved. All the others leave it out.", "The hull is built from a list of measured and predicted phases of these elements, in the same method. Most of those were relaxed by a learned potential and then loosely by DFT, which in a few left the potential's cell as it was.", "In our tests the cohesive energies of 22 transition metals missed by 0.4 eV per atom on average, and a compound carries its elements' errors in proportion.", "The states at the Fermi level are averaged over about 0.1 eV.", "A label such as Sc1 counts that element's sites, in the structure's order.", "Our list of phases has no other structure of this formula, so none was compared."], "values": {"formation_energy_eV_per_atom": -0.718, "energy_above_hull_meV_per_atom": 0, "cohesive_energy_eV_per_atom": 7.52, "band_gap_eV": 0.0, "states_at_fermi_level_per_eV_per_atom": 0.19, "unenhanced_sommerfeld_coefficient_mJ_per_K2_per_mol_of_atoms": 0.44, "density_g_per_cm3": 9.08, "volume_Å3_per_atom": 11.48, "magnetic_order": "none", "formation_energy_with_spin_orbit_eV_per_atom": -0.711, "band_gap_with_spin_orbit_eV": 0.0, "states_at_fermi_level_with_spin_orbit_per_eV_per_atom": 0.19, "dimensions_of_bonding": 3, "is_polar": false, "nearest_neighbours_Å": {"W–C": 2.19, "Ta–C": 2.21, "Sc–C": 2.3}, "neighbours": {"Sc1": "6 C (4 at 2.30 and 2 at 2.33 Å), 6 Sc at 3.17 Å, 4 Ta at 3.21 Å and 2 W at 3.21 Å [ScC₆ octahedron, angles 86 to 94°]", "Sc2": "6 C (4 at 2.30 and 2 at 2.33 Å), 6 Sc at 3.17 Å, 4 Ta at 3.21 Å and 2 W at 3.21 Å [ScC₆ octahedron, angles 86 to 94°]", "Ta": "6 C at 2.21 Å, 3 Ta (1 at 3.16 and 2 at 3.17 Å), 3 W at 3.17 Å and 6 Sc at 3.21 Å [TaC₆ octahedron]", "W": "6 C at 2.19 Å, 6 Ta at 3.17 Å and 6 Sc at 3.21 Å [WC₆ octahedron]", "C1": "1 W at 2.19 Å, 2 Ta at 2.21 Å and 3 Sc (2 at 2.30 and 1 at 2.33 Å)", "C2": "1 W at 2.19 Å, 2 Ta at 2.21 Å and 3 Sc (2 at 2.30 and 1 at 2.33 Å)"}, "lowest_mixture_of_other_formulas": [{"formula": "ScTaC2", "space_group": "R-3m", "share_of_atoms": 0.667, "formation_energy_eV_per_atom": -0.829, "structure_is_from": "OQMD"}, {"formula": "ScWC2", "space_group": "R-3m", "share_of_atoms": 0.333, "formation_energy_eV_per_atom": -0.476, "structure_is_from": "our own calculations"}], "energy_above_that_mixture_meV_per_atom": -6}, "structure": {"cell": {"a": 5.488, "b": 9.504, "c": 5.589, "beta": 109.1}, "sites": [["Sc", "2a", 0, 0, 0], ["Sc", "4g", 0, 0.3331, 0], ["Ta", "4h", 0, 0.1665, 0.5], ["W", "2d", 0, 0.5, 0.5], ["C", "4i", 0.248, 0, 0.7328], ["C", "8j", 0.2424, 0.3351, 0.7326]], "relaxed_in": "r²SCAN", "before_relaxation": {"source": "a calculated one from the Alexandria database", "space_group": "C2/m", "cell": {"a": 5.507, "b": 9.536, "c": 5.601, "beta": 109.1}, "sites": [["Sc", "2a", 0, 0, 0], ["Sc", "4g", 0, 0.3329, 0], ["Ta", "4h", 0, 0.1667, 0.5], ["W", "2d", 0, 0.5, 0.5], ["C", "4i", 0.2484, 0, 0.7335], ["C", "8j", 0.2428, 0.3349, 0.7337]]}}, "notes_on_the_results": {"notes": ["Through its 6 C, each Sc shares edges with 6 Sc, 4 Ta and 2 W, and corners with 4 Ta and 2 W. Through its 6 C, Ta shares edges with 6 Sc, 3 Ta and 3 W, and corners with 6 Sc. Through its 6 C, W shares edges with 6 Sc and 6 Ta, and corners with 6 Sc.", "The formation energy is relative to hcp Sc (ferromagnetic in r²SCAN, unlike the real metal; the moments lower that metal by about 40 meV per Sc atom), bcc Ta, bcc W and graphite.", "No lower state came from starting with parallel spins."]}, "run_times": {"relaxation_and_ground_state": ["The learned potential PET-MAD, first guess at the structure, which DFT may not use (12 atoms): 9 s on 4 vCPUs (AMD EPYC).", "r²SCAN single point, 2 runs (12 atoms): 11 s (4×4×4 k-mesh, spin-polarised) and 12 s (252 k-points, light settings) on 4 vCPUs (AMD EPYC).", "r²SCAN single point, 3 runs (12 atoms): from 8 s (252 k-points, spin-polarised, light settings) to 10 s (9×9×9 k-mesh) on 16 vCPUs (AMD EPYC), summing to 26 s.", "r²SCAN relaxation (12 atoms, 288 k-points, 5 steps): 10 s on 16 vCPUs (AMD EPYC).", "r²SCAN single point with band energies (12 atoms, 288 k-points, bands at 452 k-points): 13 s on 16 vCPUs (AMD EPYC).", "r²SCAN single point with density of states (12 atoms, 135 k-points, 1,080-point k-mesh for the density of states): 9 s on 16 vCPUs (AMD EPYC).", "r²SCAN+SOC single point with density of states (12 atoms, 135 k-points, 1,080-point k-mesh for the density of states): 36 s on 16 vCPUs (AMD EPYC).", "Together these used 27 vCPU-minutes."]}}